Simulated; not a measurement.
{"formula": "Ba3LaPt2O9", "space_group": "C2/c", "property": "surface energy and work function", "of": {"face": "(1 0 0)", "termination": "2 O, with O at 0.23 Å beneath it as cut"}, "method": {"name": "r²SCAN on a slab", "program": "dft", "known_error": "In our r²SCAN tests on four faces of Fe and Ni, work functions were 0.25 to 1.0 eV too low, and Fe's mean surface energy matched measurement; other magnets' are untested."}, "notes": ["The slab was started in the crystal's magnetic order, and no other was tried at the face.", "The surface stress is rough: in our test on one face of a metal, it went from 0.8 to 1.9 N/m with the mesh and the thickness.", "The cut breaks 17.7 Ba–O (2.78 to 3.22 Å), 2.5 La–O (2.34 Å) and 2.5 Pt–O (1.96 Å) bonds per nm², besides 2.5 Ba–O (3.39 Å) contacts, for the two new faces together.", "The slab is bare and stoichiometric. A learned potential (PET-OMat) chose its cut and starting positions, from which r²SCAN relaxed it. A reconstruction may have been missed, and no other thickness was tried.", "The values leave out spin–orbit coupling.", "The remaining notes are on the crystal's structure and ground state.", "Without a U, r²SCAN can turn an insulating oxide or halide with moments into a metal.", "r²SCAN can give a metal moments that are too large, or that the real one lacks, and can choose the wrong order."], "caution": "The crystal's structure or ground state is in some doubt; see the notes after the results.", "structure": {"cell": {"a": 5.999, "b": 10.293, "c": 15.336, "beta": 93.41}, "sites": [["Ba", "4e", 0, 0.0101, 0.25], ["Ba", "8f", 0.0137, 0.3343, 0.5957], ["La", "4a", 0, 0, 0], ["Pt", "8f", 0.0266, 0.3357, 0.1618], ["O", "4e", 0, 0.4858, 0.25], ["O", "8f", 0.0496, 0.177, 0.0919], ["O", "8f", 0.1802, 0.4091, 0.4299], ["O", "8f", 0.2183, 0.2634, 0.2656], ["O", "8f", 0.2176, 0.0895, 0.8948]], "relaxed_in": "r²SCAN", "starting_structure": "a guess, made by putting other elements into another crystal's structure, and relaxing or resizing it with learned potentials", "slab": {"atoms": 120, "thickness_A": 12.0, "surface_cell": {"a": 10.29, "b": 15.34, "gamma": 90.0}}}, "values": {"surface_energy_J_per_m2": 0.98, "work_function_eV": 4.71, "tensile_surface_stress_averaged_over_directions_N_per_m": -0.3, "outer_atoms_move_out_from_slab_middle_A": {"O": -0.38}}, "ground_state": {"method": "r²SCAN", "program": "dft", "energy_above_hull_meV_per_atom": 1, "magnetic_order": "ferromagnetic", "kind_of_order_is_decided_in_this_method": false}, "notes_on_the_results": {"notes": ["Another cut of this face gives 1.02 J/m².", "The remaining notes are on the crystal's structure and ground state.", "The magnetic order is undecided, since a rougher run with opposed spins, which are slight within the atomic spheres, ended near or below parallel spins and wasn't followed up.", "The ground state's Fermi level lies about 0.2 eV below a gap of about 2.5 eV, with 2 holes between them for every 30 atoms.", "Spin–orbit coupling takes the ground state's largest spin moment from 0.17 to 0.11 μB."]}, "run_times": {"this_property": ["The learned potential PET-OMat, first guess at the structure, which DFT may not use (30 atoms): 13 s on 4 vCPUs (AMD EPYC).", "The learned potential PET-OMat, screening and relaxations of candidate slabs, 6 runs: from 11 s (at most 96 atoms) to 11 min (at most 96 atoms, 12 faces) on 16 vCPUs, summing to 20 min.", "r²SCAN relaxation in a fixed cell, 6 runs (spin-polarised, cell with vacuum): from 6.1 min (60 atoms, 28 k-points, 7 steps) to 10 min (120 atoms, 12 k-points, 7 steps) on 16 vCPUs (Intel Xeon), summing to 48 min.", "r²SCAN single point, 10 runs (spin-polarised): from 3.7 min (60 atoms, 300 k-points) to 19 min (60 atoms, 40 k-points, cell with vacuum) on 16 vCPUs, summing to 90 min.", "r²SCAN single point with band energies (120 atoms, 24 k-points, bands at 12 k-points, spin-polarised, cell with vacuum): 15 min on 16 vCPUs (Intel Xeon).", "Together these used 46 vCPU-hours.", "These runs were for 6 cuts of its faces together."]}}